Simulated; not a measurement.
{"formula": "C10H16Cl4N6Pd", "space_group": "P-1", "property": "spin–orbit splittings at the band edges", "method": {"name": "r²SCAN with spin–orbit coupling", "program": "dft", "known_error": "In our tests on 11 semiconductors with no atom heavier than tellurium, r²SCAN's split-off energies were typically 5% under the measured ones (in Carrier and Wei, arXiv:cond-mat/0403409), while its gaps are usually too narrow, and its spin splittings have had only one test against measurement (Sakano et al., arXiv:1205.3005)."}, "notes": ["The bands, and so the gap, were made self-consistent with spin–orbit coupling, with no atom moved.", "The crystal has an inversion, which with time reversal keeps every level twofold, so no band's spins are split.", "Coordinates of k are in the reciprocal axes of the conventional cell."], "caution": "The crystal's structure or ground state is in some doubt; see the notes after the results.", "values": {"r²SCAN_gap_without_the_coupling_eV": 1.45, "r²SCAN_gap_with_the_coupling_eV": 1.45, "valence_top_at": "zone-boundary point k = (0, 0.5, 0)", "conduction_bottom_at": "near k = (0.21, 0, −0.37)", "valence_spin_splitting_meV": 0, "valence_spin_splitting_coefficient_α_eV_Å": 0, "conduction_spin_splitting_meV": 0, "conduction_spin_splitting_coefficient_α_eV_Å": 0}, "structure": {"cell": {"a": 6.794, "b": 7.839, "c": 7.812, "alpha": 101.6, "beta": 104.5, "gamma": 92.65}, "sites": [["Pd", "1a", 0, 0, 0], ["C", "2i", 0.2472, 0.2912, 0.4994], ["C", "2i", 0.2551, 0.4384, 0.6338], ["C", "2i", 0.3923, 0.7197, 0.3986], ["C", "2i", 0.4208, 0.2113, 0.4791], ["C", "2i", 0.4447, 0.5088, 0.7521], ["N", "2i", 0.2123, 0.7811, 0.4042], ["N", "2i", 0.3885, 0.5756, 0.2664], ["N", "2i", 0.474, 0.6531, 0.8835], ["H", "2i", 0.0937, 0.7565, 0.2912], ["H", "2i", 0.101, 0.2363, 0.4058], ["H", "2i", 0.1209, 0.5023, 0.6489], ["H", "2i", 0.2114, 0.8872, 0.5018], ["H", "2i", 0.2503, 0.5202, 0.1821], ["H", "2i", 0.3569, 0.7273, 0.8882], ["H", "2i", 0.3842, 0.2895, 0.0468], ["H", "2i", 0.4149, 0.0988, 0.3713], ["Cl", "2i", 0.0093, 0.7006, 0.9582], ["Cl", "2i", 0.2153, 0.0157, 0.8149]], "relaxed_in": "r²SCAN+rVV10", "starting_structure": "a measured one from the Crystallography Open Database"}, "ground_state": {"method": "r²SCAN+rVV10", "program": "dft", "energy_above_hull_meV_per_atom": 160, "magnetic_order": "none"}, "notes_on_the_results": {"notes": ["Without the coupling, neither edge is a threefold level that lies clear of the other bands, so no split-off energy is given.", "The remaining notes are on the crystal's structure and ground state.", "In our tests on crystals of molecules, so narrow a gap in r²SCAN+rVV10 was typically 25 to 40% narrower than HSE06's."]}, "run_times": {"this_property": ["r²SCAN single point, 2 runs (37 atoms): 8 s (36 k-points) and 16 s (112 k-points) on 16 vCPUs (AMD EPYC).", "r²SCAN single point with band energies, 2 runs (37 atoms, 36 k-points): 11 s (bands at 54 k-points) and 12 s (bands at 104 k-points) on 16 vCPUs (AMD EPYC).", "r²SCAN+SOC single point with band energies (37 atoms, 36 k-points, with a search for the band edges over many further k-points): 34 s on 16 vCPUs (Intel Xeon).", "Together these used 22 vCPU-minutes."]}}